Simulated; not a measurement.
{"material": "amorphous SiO₂/largely crystalline HfO₂ with an oxide layer of 50% Mg and 50% Nb, at 10.9×10¹⁴ cations/cm²", "family": "thinner and thicker dipole layers between amorphous silica and largely crystalline hafnia", "design": {"dopant": "Mg", "codopant": "Nb", "share": 50, "cations": 12}, "added_cations_1e14_per_cm2": {"Mg": 5.44, "Nb": 5.44}, "method": "Learned potentials made this structure. NEP89 quenched the two films, and PET-MAD relaxed them, and then, with every mass set to 25 u, melted the middle of the stack at 5000 K, held it at 3200 K for 4.5 ps, cooled it to 1400 K in 9 ps and then to 100 K, and relaxed it. r²SCAN at 500 eV (PAW, Γ point, dipole correction) then relaxed it for up to 12 steps, towards 0.12 eV/Å. Atoms tagged 0 stayed where the potentials put them, and those tagged 2 moved as one body. The undoped stacks' and crystalline oxides' values were calculated beforehand in the DFT code, with the same PAW files. A threshold shift is the vacuum step of a blank, which is the same stack with a layer of HfO₂, less this stack's. The blank's layer has as many cations as this one. What HSE06 adds to the blank is taken from a blank with eight. No cell was tested for whether bonds still join the silica to the hafnia.", "check_against_measurements": "At this dose the method failed its check. With La, Al and Y, mean shifts from the blank were 0.37 V off, where predicting no shift gives 0.29, though the three came out in the measured order. From the stack with no layer, which wasn't the check's zero, they were 0.20 V off. The measured values were interpolated or scaled from other doses, and the other elements and quantities are unchecked at this one. Measured with Mg alone, in other stacks: −0.2 V (Ritzenthaler et al., ICICDT 2015) and −0.5 V (Sato et al., VLSI Symposium 2008), both at unknown doses. No measured shift was compared for Nb.", "limits": "There is no silicon channel, gate metal or fixed charge, and the layer was put at the interface by hand. The potentials have no explicit long-range electrostatics. PET-MAD's energies favour large dipoles more than r²SCAN's do, so it probably exaggerates differences between layers. The slab's free faces can set its gap. The melt's height is fixed by an assumed volume for each oxide, which the added thickness mostly repeats.", "note": "This is one small glass. Its step scatters from glass to glass by 0.6 to 1.2 V, depending on the layer, so only the mean of many is a prediction. A state's shares are as the DFT code divides it among the atoms, and another division would give other shares.", "zero_of_the_shifts": "The blank only adds HfO₂ to HfO₂, which should shift nothing, yet its vacuum step lies 0.41 ± 0.05 V from that of the stack with no layer, for an unknown cause. So the zero of these shifts is unsure by about that much, and those from the blank were mostly more negative than the measured ones. This layer's mean shift is negative from the blank and positive from the stack with no layer, so the calculation doesn't show which way it moves a threshold.", "threshold_shift_of_all_cells_V": {"mean": -0.16, "standard_error": 0.075, "cells": 128, "mean_from_the_stack_with_no_layer": 0.25}, "r2SCAN": {"vacuum_step_hafnia_less_silica_eV": -2.192, "slab_gap_eV": 2.52, "highest_filled_state_shares": {"Si": 0.04, "O": 0.95, "Hf": 0.0, "Nb": 0.0, "Mg": 0.02}, "lowest_empty_state_shares": {"Si": 0.0, "O": 0.33, "Hf": 0.04, "Nb": 0.61, "Mg": 0.02}, "threshold_shift_V": 1.487, "largest_force_left_eV_per_angstrom": 0.099, "dopants": {"Mg": {"effective_coordination_number": 4.51, "oxygen_bond_angstrom": 2.042, "share_of_its_oxygens_on_Si": 0.48, "share_of_its_oxygens_on_Hf": 0.36}, "Nb": {"effective_coordination_number": 4.53, "oxygen_bond_angstrom": 1.909, "share_of_its_oxygens_on_Si": 0.19, "share_of_its_oxygens_on_Hf": 0.54}}, "Si_O_Si_bridges": 42, "oxygens_on_one_Si": 12, "O_O_bonds": 0}, "structure_from_the_learned_potentials": {"cell_angstrom": [10.5, 10.5, 30.0], "elements": "Si Si O O Si O Si O O O O O Si O O O Si O O O O Si O O Si O O O O O Si O O O O O O Si O O Si O O O Si O O O O O O Si O Si O O O Si O Si Si O Si Si Si Si Si O Si O Si O O O O Hf O Hf O O Hf O O Hf Hf Hf O Hf Hf O Hf O O O O O O O O Hf Hf O O O Hf Hf O Hf O O O O O Hf O O Hf Hf O O O Hf O O O O O Hf O O O Hf Hf O O O O Hf Hf Hf O O O O Nb Nb Mg O Nb O O Nb O O O O O O O O O O Mg O Mg O O Mg O Mg Mg O Nb O Nb O O", "tags": "111011001010100101001111001110011000111011100111001000000111101000000110222122221111121121111222212122212212221121122211112111211122212211212121111111111111111111111111111111111", "positions_angstrom": [[10.326, 5.364, 13.255], [1.8, 0.834, 14.103], [9.731, 7.348, 10.079], [8.092, 8.083, 7.761], [0.324, 3.138, 9.022], [0.624, 6.614, 12.613], [3.524, 4.917, 7.786], [3.116, 3.634, 6.842], [3.509, 0.551, 10.875], [4.098, 6.416, 5.294], [4.273, 3.032, 11.444], [0.769, 2.7, 5.865], [3.803, 1.628, 12.076], [2.774, 8.664, 6.264], [2.64, 6.227, 7.427], [7.378, 1.283, 9.878], [5.498, 5.743, 5.926], [3.251, 8.598, 10.506], [1.29, 6.825, 5.338], [4.812, 10.078, 5.858], [5.656, 9.776, 10.036], [4.723, 3.554, 9.98], [10.366, 4.303, 12.044], [2.349, 1.707, 12.823], [6.309, 0.128, 6.052], [5.06, 5.32, 7.433], [6.353, 5.438, 13.881], [3.064, 0.786, 15.175], [3.518, 4.423, 9.325], [6.863, 2.955, 7.496], [2.055, 2.389, 6.821], [5.132, 2.237, 9.116], [2.346, 3.44, 15.882], [10.346, 6.828, 7.68], [1.585, 2.335, 8.38], [8.13, 5.674, 8.774], [6.596, 6.409, 16.682], [9.668, 8.872, 10.79], [7.121, 7.86, 13.419], [6.619, 6.899, 5.87], [9.455, 2.998, 11.486], [0.654, 4.65, 9.36], [7.458, 6.147, 11.428], [3.594, 10.123, 8.293], [2.75, 7.057, 6.033], [8.297, 3.79, 10.659], [5.952, 4.595, 10.036], [8.296, 9.369, 10.105], [6.418, 1.572, 5.293], [9.166, 7.465, 5.439], [0.47, 9.667, 10.575], [3.431, 10.082, 6.687], [10.021, 4.987, 5.928], [7.791, 7.989, 6.153], [2.642, 0.963, 6.323], [6.151, 4.342, 5.319], [6.517, 0.387, 7.638], [7.958, 9.212, 13.137], [4.876, 1.089, 13.176], [4.032, 9.798, 9.842], [7.078, 10.324, 10.548], [9.66, 3.036, 7.848], [7.472, 5.06, 10.178], [9.029, 7.041, 8.6], [10.364, 6.546, 6.069], [6.956, 3.012, 5.862], [6.589, 1.735, 8.523], [8.534, 3.008, 5.466], [9.867, 3.431, 6.274], [1.531, 9.822, 13.531], [7.426, 6.306, 13.04], [7.341, 9.453, 5.6], [5.979, 7.449, 24.701], [8.371, 9.198, 22.693], [3.171, 0.448, 24.648], [3.394, 5.757, 20.581], [5.65, 2.199, 22.89], [9.788, 0.445, 23.179], [5.978, 0.449, 24.701], [3.122, 9.2, 22.691], [0.419, 7.609, 19.465], [9.024, 2.996, 15.803], [2.01, 7.226, 20.574], [2.997, 2.285, 20.461], [0.188, 3.77, 19.356], [7.122, 9.198, 24.278], [9.524, 7.568, 21.124], [7.972, 2.056, 20.544], [4.537, 7.449, 23.174], [0.51, 1.524, 14.81], [3.257, 9.163, 20.562], [9.105, 2.311, 18.932], [4.784, 9.1, 19.242], [5.65, 5.698, 22.889], [3.121, 2.2, 22.692], [0.729, 0.445, 24.704], [3.121, 5.702, 22.692], [1.048, 1.943, 20.186], [8.419, 3.949, 24.653], [8.298, 5.804, 20.594], [1.874, 5.696, 24.279], [5.978, 3.95, 24.702], [0.399, 9.197, 22.891], [6.392, 2.134, 19.11], [7.124, 5.698, 24.279], [1.874, 2.196, 24.279], [1.34, 9.534, 19.887], [7.123, 2.197, 24.279], [0.729, 3.946, 24.707], [3.17, 3.948, 24.647], [9.252, 0.514, 17.123], [4.386, 7.464, 21.15], [8.371, 2.2, 22.694], [5.676, 7.689, 18.115], [9.864, 5.783, 19.387], [3.171, 7.449, 24.65], [9.786, 7.446, 23.179], [4.538, 3.949, 23.175], [4.138, 0.515, 21.13], [9.461, 3.875, 21.048], [3.845, 3.13, 18.592], [2.257, 8.411, 16.58], [0.399, 5.696, 22.892], [7.02, 4.272, 20.216], [3.18, 0.83, 19.019], [7.23, 7.431, 19.841], [0.398, 2.197, 22.894], [2.828, 1.49, 17.145], [4.396, 3.894, 20.99], [0.902, 2.198, 17.714], [0.73, 7.446, 24.704], [1.875, 9.195, 24.278], [9.787, 3.946, 23.18], [1.618, 10.259, 17.256], [8.42, 7.449, 24.654], [8.42, 0.447, 24.652], [6.959, 0.199, 20.449], [8.214, 9.19, 20.53], [4.538, 0.45, 23.176], [0.234, 0.484, 18.912], [5.649, 9.199, 22.888], [9.45, 0.444, 20.87], [8.371, 5.7, 22.694], [10.22, 8.404, 15.874], [8.768, 9.392, 16.459], [2.559, 5.238, 14.909], [7.814, 2.226, 17.224], [0.526, 4.756, 14.604], [5.877, 5.064, 15.692], [7.163, 10.25, 12.19], [10.366, 2.299, 10.348], [5.255, 1.477, 15.068], [8.41, 9.904, 14.538], [9.365, 8.721, 12.434], [7.163, 8.895, 17.282], [5.099, 3.263, 15.008], [8.848, 5.849, 13.685], [1.951, 4.348, 20.123], [9.508, 9.115, 18.845], [3.131, 4.97, 13.332], [7.043, 1.338, 15.432], [8.954, 2.105, 12.664], [8.912, 1.503, 14.438], [0.158, 4.558, 17.43], [5.281, 0.482, 19.227], [4.86, 5.807, 18.99], [4.828, 1.075, 16.906], [2.047, 9.727, 11.554], [2.021, 7.142, 14.991], [0.537, 8.158, 13.916], [0.701, 5.913, 10.706], [4.15, 8.147, 16.908], [0.322, 3.326, 16.121], [1.507, 7.249, 17.878], [5.525, 3.904, 18.937], [4.155, 5.572, 15.993], [6.431, 3.865, 17.233]]}, "structure_after_r2SCAN": {"cell_angstrom": [10.5, 10.5, 30.0], "elements": "Si Si O O Si O Si O O O O O Si O O O Si O O O O Si O O Si O O O O O Si O O O O O O Si O O Si O O O Si O O O O O O Si O Si O O O Si O Si Si O Si Si Si Si Si O Si O Si O O O O Hf O Hf O O Hf O O Hf Hf Hf O Hf Hf O Hf O O O O O O O O Hf Hf O O O Hf Hf O Hf O O O O O Hf O O Hf Hf O O O Hf O O O O O Hf O O O Hf Hf O O O O Hf Hf Hf O O O O Nb Nb Mg O Nb O O Nb O O O O O O O O O O Mg O Mg O O Mg O Mg Mg O Nb O Nb O O", "tags": "111011001010100101001111001110011000111011100111001000000111101000000110222122221111121121111222212122212212221121122211112111211122212211212121111111111111111111111111111111111", "positions_angstrom": [[10.277, 5.508, 13.088], [1.747, 0.946, 14.02], [9.736, 7.381, 10.062], [8.092, 8.083, 7.761], [0.33, 3.158, 9.004], [0.613, 6.731, 12.457], [3.524, 4.917, 7.786], [3.116, 3.634, 6.842], [3.529, 0.533, 10.856], [4.098, 6.416, 5.294], [4.239, 3.068, 11.411], [0.769, 2.7, 5.865], [3.774, 1.66, 12.012], [2.774, 8.664, 6.264], [2.64, 6.227, 7.427], [7.39, 1.305, 9.866], [5.498, 5.743, 5.926], [3.281, 8.574, 10.506], [1.29, 6.825, 5.338], [4.812, 10.078, 5.858], [5.671, 9.77, 10.003], [4.717, 3.584, 9.958], [10.284, 4.394, 11.947], [2.294, 1.744, 12.704], [6.309, 0.128, 6.052], [5.06, 5.32, 7.433], [6.337, 5.482, 13.709], [3.031, 0.935, 15.065], [3.494, 4.439, 9.323], [6.863, 2.955, 7.496], [2.055, 2.389, 6.821], [5.137, 2.255, 9.119], [2.303, 3.609, 15.708], [10.346, 6.828, 7.68], [1.585, 2.335, 8.38], [8.13, 5.674, 8.774], [6.528, 6.717, 16.378], [9.667, 8.889, 10.791], [7.036, 7.958, 13.346], [6.619, 6.899, 5.87], [9.411, 3.046, 11.44], [0.674, 4.671, 9.307], [7.454, 6.244, 11.336], [3.594, 10.123, 8.293], [2.75, 7.057, 6.033], [8.204, 3.795, 10.654], [5.91, 4.656, 10.025], [8.313, 9.409, 10.098], [6.418, 1.572, 5.293], [9.166, 7.465, 5.439], [0.503, 9.642, 10.644], [3.431, 10.082, 6.687], [10.021, 4.987, 5.928], [7.791, 7.989, 6.153], [2.642, 0.963, 6.323], [6.151, 4.342, 5.319], [6.517, 0.387, 7.638], [7.898, 9.305, 13.121], [4.848, 1.166, 13.13], [4.047, 9.777, 9.826], [7.078, 10.348, 10.519], [9.66, 3.036, 7.848], [7.437, 5.092, 10.154], [9.029, 7.041, 8.6], [10.364, 6.546, 6.069], [6.956, 3.012, 5.862], [6.589, 1.735, 8.523], [8.534, 3.008, 5.466], [9.867, 3.431, 6.274], [1.512, 9.885, 13.575], [7.393, 6.424, 12.936], [7.341, 9.453, 5.6], [5.899, 7.777, 24.432], [8.291, 9.526, 22.424], [3.092, 0.776, 24.379], [3.315, 6.098, 20.312], [5.57, 2.527, 22.621], [9.708, 0.773, 22.91], [5.898, 0.777, 24.432], [3.042, 9.528, 22.422], [0.387, 7.879, 19.202], [8.96, 3.221, 15.605], [1.897, 7.507, 20.393], [2.89, 2.601, 20.227], [0.124, 4.081, 19.106], [7.043, 9.526, 24.009], [9.458, 7.873, 20.856], [7.909, 2.335, 20.291], [4.457, 7.777, 22.905], [0.482, 1.684, 14.716], [3.162, 9.511, 20.288], [9.026, 2.658, 18.694], [4.635, 9.388, 18.924], [5.57, 6.026, 22.62], [3.041, 2.528, 22.423], [0.65, 0.773, 24.435], [3.041, 6.03, 22.423], [0.94, 2.277, 20.007], [8.34, 4.277, 24.384], [8.241, 6.117, 20.331], [1.795, 6.024, 24.01], [5.899, 4.278, 24.434], [0.32, 9.525, 22.622], [6.342, 2.431, 18.879], [7.044, 6.026, 24.01], [1.794, 2.524, 24.01], [1.212, 9.802, 19.712], [7.044, 2.525, 24.01], [0.649, 4.274, 24.438], [3.09, 4.276, 24.378], [9.214, 0.796, 16.923], [4.304, 7.798, 20.874], [8.291, 2.528, 22.426], [5.539, 7.98, 17.789], [9.795, 6.096, 19.1], [3.091, 7.777, 24.381], [9.707, 7.774, 22.91], [4.458, 4.277, 22.906], [4.1, 0.836, 20.857], [9.407, 4.221, 20.797], [3.816, 3.338, 18.388], [2.183, 8.715, 16.274], [0.319, 6.024, 22.623], [6.947, 4.561, 20.034], [2.939, 1.08, 18.852], [7.155, 7.717, 19.605], [0.318, 2.525, 22.625], [2.754, 1.762, 16.945], [4.334, 4.229, 20.729], [0.853, 2.486, 17.546], [0.651, 7.774, 24.435], [1.796, 9.523, 24.009], [9.707, 4.274, 22.911], [1.518, 10.519, 17.057], [8.34, 7.777, 24.385], [8.34, 0.775, 24.383], [6.886, 0.472, 20.152], [8.124, 9.465, 20.257], [4.458, 0.778, 22.907], [0.229, 0.784, 18.708], [5.569, 9.527, 22.619], [9.368, 0.734, 20.592], [8.291, 6.028, 22.425], [10.195, 8.589, 15.786], [8.774, 9.587, 16.464], [2.524, 5.422, 14.741], [7.748, 2.515, 17.052], [0.509, 4.907, 14.418], [5.818, 5.276, 15.529], [7.13, 10.333, 12.155], [10.344, 2.345, 10.329], [5.22, 1.623, 14.988], [8.332, 10.014, 14.509], [9.311, 8.781, 12.437], [7.066, 9.201, 17.151], [5.031, 3.405, 14.952], [8.839, 6.045, 13.593], [1.908, 4.649, 19.838], [9.441, 9.355, 18.551], [3.129, 5.172, 13.173], [7.001, 1.531, 15.368], [8.947, 2.144, 12.624], [8.865, 1.589, 14.403], [0.117, 4.833, 17.174], [5.195, 0.773, 18.892], [4.779, 6.099, 18.717], [4.753, 1.234, 16.835], [2.101, 9.686, 11.582], [1.927, 7.285, 14.828], [0.392, 8.248, 13.814], [0.798, 6.01, 10.575], [4.102, 8.469, 16.524], [0.248, 3.539, 15.913], [1.62, 7.592, 17.709], [5.461, 4.197, 18.782], [4.09, 5.769, 15.846], [6.427, 4.208, 17.095]]}, "run_times": ["melt and quench of 2 cells with the learned potential PET-MAD, 64 runs (177 atoms): 2,523 to 6,088 s each on 4 vCPUs (AMD EPYC, Intel Xeon).", "r²SCAN relaxation, 128 runs (177 atoms): 108 to 919 s each on 16 vCPUs (AMD EPYC, Intel Xeon).", "HSE06 single point, 4 runs (177 atoms): 481 to 632 s each on 16 vCPUs (AMD EPYC)."]}